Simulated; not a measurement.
{"formula": "Tl3CuZn2F9", "space_group": "C2/m", "property": "relaxed structure and formation energy", "method": {"name": "r²SCAN+U (U = 3 eV on Cu)", "program": "our DFT code", "known_error": "On oxides, oxysalts and halides of mono- and divalent Cu in our tests, each left out of the fit of its elements' energies, it missed measured formation enthalpies by 0.02 eV per atom on average. Its competing phases and elements may have used any of our builds. Put on one zero, their energies agreed within 0.13 meV per atom in nine of ten, but about one magnetic run in fifty ended in another state."}, "notes": ["A learned potential took the relaxation's first steps, and DFT finished it. No distortion of lower symmetry was looked for, except any that an order of spins or orbitals brings, so the crystal may be unstable against one.", "The values with spin–orbit coupling rest on a further run, with no atom moved and the spins started along c. All the others leave it out. In our tests on six compounds, our DFT code and VASP differed by 0.01 eV per atom on average in the coupling's effect on the formation energy.", "The hull is built from a list of measured and predicted phases of these elements, in the same method. Most of those were relaxed by a learned potential and then loosely by DFT, which in a few left the potential's cell as it was.", "The energies of the metals with a U, and of O₂, F₂ and Cl₂, each have a shift that is fitted to measured formation enthalpies.", "A label such as Tl1 counts that element's sites, in the structure's order.", "The formation energy is relative to hcp Tl, Cu's fitted energy, hcp Zn and F₂'s fitted energy.", "Our list of phases has no other structure of this formula, so none was compared.", "Its gap is called direct or indirect in the zone of the magnetic cell, which is twice as large as the crystal's primitive cell and folds its bands.", "In our tests on five chlorides and bromides, the gap in r²SCAN with a U was up to 1.5 eV too narrow. We have tested no fluoride, whose gap may be several eV too narrow.", "r²SCAN+U can choose the wrong magnetic order, or give one to a crystal that really has none.", "Where Cu is beyond divalent, the gap and the moments can be false: r²SCAN with a U gave both to LaCuO₃, whose films are paramagnetic metals (Wang et al., arXiv:2504.07369, 2025).", "With a U, an order of the d orbitals can distort a crystal far more than it really does."], "caution": "Some of these results are doubtful; see the notes after them.", "structure": {"cell": {"a": 10.261, "b": 5.744, "c": 7.156, "beta": 92.5}, "sites": [["Tl", "2a", 0, 0, 0], ["Tl", "4i", 0.3291, 0, 0.6645], ["Cu", "2c", 0, 0, 0.5], ["Zn", "4i", 0.3373, 0, 0.1647], ["F", "2b", 0, 0.5, 0], ["F", "4e", 0.25, 0.25, 0], ["F", "4i", 0.1844, 0, 0.327], ["F", "8j", 0.0749, 0.2417, 0.6644]], "relaxed_in": "r²SCAN+U (U = 3 eV on Cu)", "before_relaxation": {"source": "a calculated one from the Alexandria database", "space_group": "P-3m1", "cell": {"a": 5.921, "c": 7.258}, "sites": [["Tl", "1a", 0, 0, 0], ["Tl", "2d", "1/3", "2/3", 0.3357], ["Cu", "1b", 0, 0, 0.5], ["Zn", "2d", "1/3", "2/3", 0.8333], ["F", "3e", 0.5, 0, 0], ["F", "6i", 0.1667, 0.8333, 0.6661]]}}, "values": {"formation_energy_eV_per_atom": -2.211, "energy_above_hull_meV_per_atom": 9, "band_gap_eV": 1.99, "gap_is_direct": false, "least_direct_gap_eV": 2.04, "density_g_per_cm3": 7.71, "volume_Å3_per_atom": 14.05, "magnetic_order": "antiferromagnetic", "kind_of_order_is_decided_in_this_method": true, "net_moment_μB_per_formula_unit": 0.0, "formation_energy_with_spin_orbit_eV_per_atom": -2.171, "band_gap_with_spin_orbit_eV": 1.98, "dimensions_of_bonding": 3, "is_polar": false, "nearest_neighbours_Å": {"Cu–F": 1.96, "Zn–F": 1.99, "Tl–F": 2.78}, "neighbours": {"Tl1 and Tl2": "12 F at 2.78 to 2.99 Å [TlF₁₂ cuboctahedron]", "Cu": "6 F (4 at 1.96 and 2 at 2.31 Å) [CuF₆ octahedron, uneven bonds]", "Zn": "6 F at 1.99 to 2.10 Å [ZnF₆ octahedron]", "F1 and F2": "2 Zn at 2.04 to 2.09 Å (180° apart) and 4 Tl at 2.87 to 2.94 Å", "F3": "1 Zn at 1.99 Å, 1 Cu at 2.31 Å (Zn–F–Cu 177°) and 4 Tl (1 at 2.78, 2 at 2.88 and 1 at 2.94 Å)", "F4": "1 Cu at 1.96 Å, 1 Zn at 2.10 Å (Cu–F–Zn 178°) and 4 Tl at 2.91 to 2.99 Å"}, "shortest_distances_of_other_pairs_Å": {"Tl–Cu": 3.53, "Tl–Zn": 3.55}, "lowest_mixture_of_other_formulas": [{"formula": "TlZnF3", "space_group": "Pm-3m", "share_of_atoms": 0.667, "formation_energy_eV_per_atom": -2.36, "structure_is_from": "the Materials Project"}, {"formula": "TlCuF3", "space_group": "I4/mcm", "share_of_atoms": 0.333, "formation_energy_eV_per_atom": -1.937, "structure_is_from": "our own calculations"}], "energy_above_that_mixture_meV_per_atom": 9}, "notes_on_the_results": {"notes": ["The crystal's relaxation began in space group P-3m1 with 15 atoms in the primitive cell, and didn't keep that symmetry.", "Through its 12 F, Tl1 shares faces with 6 Tl, 2 Cu and 6 Zn, and corners with 12 Tl. Through its 12 F, Tl2 shares faces with 6 Tl, 3 Cu and 5 Zn, and corners with 12 Tl. Through its 6 F, Cu shares faces with 8 Tl, and corners with 6 Zn. Through its 6 F, Zn shares faces with 8 Tl, and corners with 3 Cu and 3 Zn (Zn–F–Zn 180°).", "Occupations of the d shells' natural orbitals, out of 1 for each spin, with U = 3 eV on Cu: Cu, majority 1.00 × 3, 0.99 × 2 and minority 1.00 × 3, 0.99, 0.21.", "The electrons with a U may settle in several states, and this is the lowest that a search found in this cell. The orbitals with a U have less symmetry than the starting structure, and the atoms were free to follow."]}, "run_times": {"relaxation_and_ground_state": ["The learned potential PET-MAD, first guess at the structure, which DFT may not use (15 atoms): 8 s on 4 vCPUs (AMD EPYC).", "Our DFT code, r²SCAN+U single point (15 atoms, 4×4×4 k-mesh, spin-polarised): 33 s on 4 vCPUs (Intel Xeon).", "Our DFT code, r²SCAN+U search for the lowest filling of the orbitals, 3 runs (spin-polarised, light settings): from 26 s (30 atoms, 8 k-points) to 99 s (15 atoms, 18 k-points) on 4 vCPUs (Intel Xeon), summing to 2.8 min.", "Our DFT code, r²SCAN+U single point, 12 runs (15 atoms): from 8 s (48 k-points, light settings) to 43 s (4×4×4 k-mesh, spin-polarised) on 4 vCPUs (Intel Xeon), summing to 4.8 min.", "Our DFT code, r²SCAN+U single point, 7 runs (30 atoms, spin-polarised, light settings): from 7 s (24 k-points) to 19 s (12 k-points) on 16 vCPUs (Intel Xeon), summing to 87 s.", "Our DFT code, r²SCAN+U relaxation, 6 runs (spin-polarised): from 11 s (15 atoms, 48 k-points, 2 steps) to 64 s (30 atoms, 128 k-points, 2 steps) on 16 vCPUs (Intel Xeon), summing to 3.5 min.", "Our DFT code, r²SCAN+U single point with band energies, 3 runs (30 atoms, spin-polarised): from 16 s (18 k-points, bands at 13 k-points) to 2.1 min (128 k-points, bands at 90 k-points) on 16 vCPUs (Intel Xeon), summing to 3.5 min.", "Our DFT code, r²SCAN+U+SOC single point with band energies (30 atoms, 18 k-points, bands at 13 k-points): 52 s on 16 vCPUs (Intel Xeon).", "Together these used 3.0 vCPU-hours."]}}